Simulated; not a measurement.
{"formula": "(NH4)2SnCl6", "space_group": "Fm-3m", "property": "electric field gradients and quadrupole couplings", "method": {"name": "r²SCAN+rVV10", "program": "dft", "known_error": "In our tests on 74 crystals, 83 quadrupole couplings of various elements lay typically 10% from the measured ones, and within 25% four times in five, though small ones can be far off."}, "notes": ["The gradients are for atoms at rest. Vzz is the tensor's principal value of largest size. A coupling is the size of eQVzz/h, for the isotope's tabulated quadrupole moment Q (Stone, IAEA, INDC(NDS)-0833, 2021).", "Spin–orbit coupling is left out, which can move the gradients at and beside Sn. In our tests it moved some heavy elements' by next to nothing, and Bi's in Bi₂Se₃ by over half.", "Our tests had no ²H, and no ¹⁴N in a molecule. Where water or a CH₃, NH₃ or NH₄ group turns, a measured coupling is an average, and can be far smaller.", "The remaining notes are on the crystal's structure and ground state.", "In a crystal of molecules, the gap in r²SCAN+rVV10 was typically 35 to 45% narrower than by G₀W₀ in our tests."], "structure": {"cell": {"a": 10.051}, "sites": [["N", "8c", 0.25, 0.25, 0.25], ["H", "32f", 0.1912, 0.1912, 0.1912], ["Sn", "4a", 0, 0, 0], ["Cl", "24e", 0.2428, 0, 0]], "relaxed_in": "r²SCAN+rVV10", "starting_structure": "a calculated one from the Materials Project"}, "values": {"sites": {"N": {"Vzz_1e21_V_per_m2": 0.0}, "H": {"Vzz_1e21_V_per_m2": 3.19, "asymmetry": 0.0, "isotope": "2H", "quadrupole_coupling_size_MHz": 0.22, "highest_NQR_line_MHz": 0.165}, "Sn": {"Vzz_1e21_V_per_m2": 0.0}, "Cl": {"Vzz_1e21_V_per_m2": 15.5, "asymmetry": 0.0, "Vzz_axis": "along ⟨100⟩ (towards a neighbouring Sn)", "isotope": "35Cl", "quadrupole_coupling_size_MHz": 30.7, "highest_NQR_line_MHz": 15.4}}}, "ground_state": {"method": "r²SCAN+rVV10", "program": "dft", "energy_above_hull_meV_per_atom": 15, "magnetic_order": "none"}, "notes_on_the_results": {"notes": ["Among the atoms of Cl, Vzz lies along 3 different directions.", "By Löwdin's projections, Cl's p orbital along the axis of Vzz holds 1.64 electrons, and the two across it 1.94 each on average. These counts move charge from anions to cations, so they compare only between sites with like neighbours, and to about 0.03 electron. In our tests such counts followed large changes of a gradient, but not always those of about 10%.", "The remaining notes are on the crystal's structure and ground state.", "The crystal lies 15 meV per atom above another structure of this formula, a measured one (COD 9013381) in space group Fm-3m too but with its atoms arranged differently."]}, "run_times": {"this_property": ["r²SCAN+rVV10 single point with electric field gradients (17 atoms, 6×6×6 k-mesh): 11 s on 4 vCPUs (Intel Xeon).", "r²SCAN+rVV10 single point (17 atoms, 6×6×6 k-mesh): 12 s on 4 vCPUs (Intel Xeon).", "Together these used 92 vCPU-seconds."]}}